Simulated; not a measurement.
{"property": "adsorption energy", "adsorbate": "SiMe2(NMe2)2", "adsorbate_name": "bis(dimethylamino)dimethylsilane", "adsorbate_formula": "C6H18N2Si", "surface": "a free monolayer of WS₂", "series": ["Adsorption of SiMe2(NMe2)2 on layered materials, changing the material"], "definition": "The energy of the slab with one adsorbate, less those of the relaxed clean slab and the free adsorbate, so that a negative one means binding. It has no zero-point, thermal or spin–orbit term.", "method": "Plane-wave PAW DFT, with a dipole correction and Gaussian smearing of 0.01 eV, extrapolated to none. r²SCAN+rVV10 relaxed the slabs at a cutoff of 570 eV with a shifted 2×2 mesh. rev-vdW-DF2, RPBE-D3, HSE06-D3 and ωB97M-V are self-consistent single points on those structures, at 510 eV (570 for ωB97M-V). D3 is the dftd3 library's, with zero damping for RPBE and Becke–Johnson damping for HSE06. The free adsorbate is in a box, at Γ, relaxed from a conformer that the learned potential OrbMol chose. The DFT code's cutoffs are the middle of a smooth edge, and its single points have its search for lower electronic states. The slab's runs have no spin, and that with the adsorbate was tested for a magnetic state.", "slab": "The sheet has the bulk crystal's lattice, and one atom is held so that it can't drift. Its cell has 32 S and 16 W, and one adsorbate on one side, which is 0.72 per nm².", "search": "The learned potential PET-MAD with D3 and another learned potential proposed poses from 240 starts and 48 further moves. DFT took a few steps in 10 trials, and went on to relax 4. The search was for the whole molecule, and didn't look for its reactions, whose products may lie much lower. Starts were put in contact, so a barrier may lie between the gas and a structure here.", "known_errors": "Against 9 measured energies of hydrocarbons, N₂ and CO on graphite or graphene, r²SCAN+rVV10 passed our check. It missed them by 0.01 eV on average (3% of their mean), and changes between like cases by 0.02 eV (7%). The other methods' errors in the energies were 6% in rev-vdW-DF2 and 6% in RPBE-D3. None of those adsorbates had Si, so this case counts as unchecked. In 76 adsorptions of molecules on silicon and, less often, its oxide and nitride, mostly weak ones, the mean differences from our values corrected to CCSD(T) were 8% (0.05 eV) for r²SCAN+rVV10, 10% for rev-vdW-DF2, 12% for ωB97M-V, 15% for RPBE-D3 and 17% for HSE06-D3. In 70 random cases, two searches that were at least as thorough as this one differed by over 0.05 eV in five (by up to 1.2 eV, or about 50%), and in a sixth only one of them found a minimum with the molecule whole. So a lower structure is missed in a few per cent or more. In 25 cases, 1.3 to 2 times the area moved the energy by 0.02 eV on average (1%), and 0.19 at most. In 27 cases on nine crystalline faces, a slab half as thick again moved it by 0.01 eV on average (1%) and 0.08 at most, but on rutile TiO₂(110) the thickness moved it by up to 0.3 eV (12%).", "adsorption_energy_eV": {"r²SCAN+rVV10": -0.53, "rev-vdW-DF2": -0.51, "RPBE-D3": -0.63, "HSE06-D3": -0.79, "ωB97M-V": -0.67}, "agreement": "The 5 functionals agree on the sign. They span 0.28 eV, or 53% of r²SCAN+rVV10's value.", "log10_of_the_desorption_rate_per_s": {"about": "Only an estimate, which takes the binding energy for the barrier. Its prefactor of 1e16 per second is assumed, and could be off by two or three powers of ten. Each 0.1 eV of error in the energy is about another, and r²SCAN+rVV10 mostly binds too strongly, so the true rate is probably higher, and may lie outside the range. A reaction may come first.", "150 °C": {"r²SCAN+rVV10": 10, "range_over_the_functionals": [7, 10]}, "300 °C": {"r²SCAN+rVV10": 11, "range_over_the_functionals": [9, 12]}}, "in_r²SCAN+rVV10": {"geometry": {"about": "A bond here is a distance within 0.4 Å of the sum of two covalent radii, or 0.3 Å with H.", "binding": "No atom of it is within bonding distance of the surface, and it has no ordinary hydrogen bond.", "pair_that_comes_nearest_to_a_bond_ang": {"adsorbate H to surface S": 2.79}, "height_of_its_lowest_C_over_the_outermost_S_ang": 3.17, "its_most_changed_bonds_free_and_adsorbed_ang": {"Si–N": [[1.724, 1.75], [1.724, 1.721]]}, "largest_move_in_the_slab_but_for_H_ang": {"S": 0.01}, "shortest_distance_to_its_periodic_images_ang": 6.3}, "parts_of_the_energy_eV": {"straining_the_slab": 0.0, "straining_the_adsorbate": 0.08, "between_its_periodic_images_without_the_slab": 0.0, "joining_the_two_in_those_shapes": -0.61}, "rVV10's_term_within_the_whole_eV": -0.47, "bader_charges_e": {"net_on_the_adsorbate's_atoms": 0.01}, "dipole_of_the_free_adsorbate_debye": 0.06, "shift_of_the_vacuum_level_on_adsorption_eV": -0.21, "structure": {"about": "In Å, from the slab's nearest atom, with z along the outward normal.", "cell_ang": [[12.682, 0.0, 0.0], [-6.341, 10.983, 0.0], [0.0, 0.0, 24.0]], "adsorbate": ["Si -2.73 1.41 4.26", "C -2.70 0.73 6.00", "H -3.42 1.23 6.65", "H -2.95 -0.33 5.99", "H -1.71 0.82 6.47", "C -4.34 0.93 3.45", "H -4.41 -0.15 3.29", "H -4.47 1.40 2.47", "H -5.19 1.22 4.08", "C -0.11 1.35 3.47", "N -1.42 0.73 3.32", "C -1.32 -0.72 3.30", "H 0.56 1.01 2.68", "H -0.20 2.43 3.40", "H 0.37 1.10 4.43", "H -0.66 -1.05 2.50", "H -2.30 -1.17 3.12", "H -0.93 -1.14 4.24", "C -1.88 3.82 5.39", "N -2.59 3.12 4.34", "C -2.80 3.96 3.18", "H -1.75 3.18 6.26", "H -2.44 4.71 5.70", "H -0.88 4.15 5.07", "H -3.36 3.43 2.41", "H -1.86 4.30 2.73", "H -3.38 4.86 3.45"], "nearest_atoms_of_the_slab": ["S 0.00 0.00 0.00", "S -4.75 2.74 0.00", "S -1.58 2.73 0.01", "S -3.16 0.00 0.01", "S -1.58 -2.75 0.01", "S -3.17 5.49 0.01", "S 1.59 2.74 0.01", "S -6.34 0.00 0.01", "S 0.00 5.49 0.01", "S 1.59 -2.75 0.01", "S 3.17 0.00 0.01"]}}, "orbital_levels_from_the_vacuum_eV": {"about": "A thin slab's edges differ from a thick crystal's, and may be those of either face. An empty level within 1.2 eV of the vacuum is left out.", "r²SCAN+rVV10": {"clean_slab_over_the_whole_zone": {"highest_filled": -5.95, "lowest_empty": -3.98}, "free_adsorbate": {"highest_filled": -4.92}, "clean_slab_on_the_mesh": {"highest_filled": -6.01, "lowest_empty": -3.9}, "with_the_adsorbate_on_the_mesh": {"highest_filled": -5.03, "lowest_empty": -3.69, "shares_of_those_on_the_adsorbate": [0.98, 0.0]}}, "HSE06": {"clean_slab_over_the_whole_zone": {"highest_filled": -6.12, "lowest_empty": -3.79}, "free_adsorbate": {"highest_filled": -5.62}, "clean_slab_on_the_mesh": {"highest_filled": -6.19, "lowest_empty": -3.69}, "with_the_adsorbate_on_the_mesh": {"highest_filled": -5.68, "lowest_empty": -3.52, "shares_of_those_on_the_adsorbate": [0.98, 0.0]}}}, "runs_below": "They are those on the slab with its adsorbate, and any that ran out of memory. The references' had like inputs, and are left out with their warnings. The first steps were stopped after six on purpose, which the DFT code can call a failure.", "run_times": ["relaxations with a learned potential, and not DFT (75 atoms): 44 s on one shared H100.", "search for poses with the learned potential PET-MAD-S 1.6.0 and D3 (75 atoms): 927 s on 16 vCPUs (AMD EPYC).", "r²SCAN+rVV10 first steps from several poses in the DFT code, 3 runs (75 atoms): 670 to 1,115 s each on 8 vCPUs (Intel Xeon).", "r²SCAN+rVV10 relaxation, 4 runs (75 atoms): 87 to 204 s each on 8 vCPUs (AMD EPYC, Intel Xeon).", "r²SCAN+rVV10 single point, 2 runs (75 atoms): 278 to 330 s each on 8 vCPUs (AMD EPYC).", "rev-vdW-DF2 and RPBE single points (75 atoms): 71 s on 8 vCPUs (Intel Xeon).", "HSE06 single point (75 atoms): 889 s on 8 vCPUs (AMD EPYC).", "run in the DFT code that needed more memory: 1,078 s on 8 vCPUs (AMD EPYC).", "ωB97M-V single point (75 atoms): 1,694 s on 16 vCPUs (AMD EPYC)."]}